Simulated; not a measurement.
{"material": "amorphous SiO₂/largely crystalline HfO₂ with an oxide layer of 50% Ba and 50% Y, at 3.6×10¹⁴ cations/cm²", "family": "thinner and thicker dipole layers between amorphous silica and largely crystalline hafnia", "design": {"dopant": "Y", "codopant": "Ba", "share": 50, "cations": 4}, "added_cations_1e14_per_cm2": {"Ba": 1.81, "Y": 1.81}, "method": "Learned potentials made this structure. NEP89 quenched the two films, and PET-MAD relaxed them, and then, with every mass set to 25 u, melted the middle of the stack at 5000 K, held it at 3200 K for 4.5 ps, cooled it to 1400 K in 9 ps and then to 100 K, and relaxed it. r²SCAN at 500 eV (PAW, Γ point, dipole correction) then relaxed it for up to 12 steps, towards 0.12 eV/Å. Atoms tagged 0 stayed where the potentials put them, and those tagged 2 moved as one body. The undoped stacks' and crystalline oxides' values were calculated beforehand in the DFT code, with the same PAW files. A threshold shift is the vacuum step of a blank, which is the same stack with a layer of HfO₂, less this stack's. The blank's layer has as many cations as this one. What HSE06 adds to the blank is taken from a blank with eight. No cell was tested for whether bonds still join the silica to the hafnia.", "check_against_measurements": "At this dose the method failed its check. With La, Al and Y, mean shifts from the blank were 0.165 V off, where predicting no shift gives 0.166, though the three came out in the measured order. From the stack with no layer, which wasn't the check's zero, they were 0.05 V off. The measured values were interpolated or scaled from other doses, and the other elements and quantities are unchecked at this one. No measured shift was compared for Ba. Measured with Y alone, in other stacks: −0.14 V for 0.1 nm of its oxide, and −0.22 V for 0.7 nm (Zheng et al., IEEE Transactions on Electron Devices, 2022).", "limits": "There is no silicon channel, gate metal or fixed charge, and the layer was put at the interface by hand. The potentials have no explicit long-range electrostatics. PET-MAD's energies favour large dipoles more than r²SCAN's do, so it probably exaggerates differences between layers. The slab's free faces can set its gap. The melt's height is fixed by an assumed volume for each oxide, which the added thickness mostly repeats.", "note": "This is one small glass. Its step scatters from glass to glass by 0.6 to 1.2 V, depending on the layer, so only the mean of many is a prediction. A state's shares are as the DFT code divides it among the atoms, and another division would give other shares.", "zero_of_the_shifts": "The blank only adds HfO₂ to HfO₂, which should shift nothing, yet its vacuum step lies 0.21 ± 0.05 V from that of the stack with no layer, for an unknown cause. So the zero of these shifts is unsure by about that much, and those from the blank were mostly more negative than the measured ones.", "threshold_shift_of_all_cells_V": {"mean": -0.535, "standard_error": 0.074, "cells": 128, "mean_from_the_stack_with_no_layer": -0.322}, "r2SCAN": {"vacuum_step_hafnia_less_silica_eV": -1.349, "slab_gap_eV": 4.128, "highest_filled_state_shares": {"O": 0.95, "Si": 0.04, "Hf": 0.0, "Y": 0.01, "Ba": 0.0}, "lowest_empty_state_shares": {"O": 0.43, "Si": 0.0, "Hf": 0.56, "Y": 0.0, "Ba": 0.01}, "threshold_shift_V": 0.161, "largest_force_left_eV_per_angstrom": 0.066, "dopants": {"Ba": {"effective_coordination_number": 5.74, "oxygen_bond_angstrom": 2.708, "share_of_its_oxygens_on_Si": 0.77, "share_of_its_oxygens_on_Hf": 0.38}, "Y": {"effective_coordination_number": 4.75, "oxygen_bond_angstrom": 2.239, "share_of_its_oxygens_on_Si": 0.7, "share_of_its_oxygens_on_Hf": 0.4}}, "Si_O_Si_bridges": 40, "oxygens_on_one_Si": 16, "O_O_bonds": 0}, "structure_from_the_learned_potentials": {"cell_angstrom": [10.5, 10.5, 28.0], "elements": "O O Si O O O O O O O Si O O O Si Si O O Si Si O O Si Si O O Si O Si Si O Si Si Si Si Si O Si Si O Si O Si O O O O O Si O O O O O O Si O O O O O O O Si O O Si O O O O O O Hf Hf Hf O O O Hf O O O O O Hf O O O Hf Hf Hf O O O Hf O O O O O Hf O O O O O O O Hf O O O O Hf O Hf O O Hf Hf O O O Hf O O O O O Hf O Hf Hf Hf Hf O Hf O O O Hf O Hf O Y O O Ba Y O O Ba", "tags": "101000101101001011110110100000111000111111111010111100001000001000010111221122212111221111121222212112122121221211111212211122222221111211122221111111111", "positions_angstrom": [[8.897, 8.856, 10.081], [10.096, 2.97, 6.093], [10.372, 9.391, 10.723], [10.276, 7.886, 8.216], [8.275, 9.634, 7.573], [0.673, 5.413, 7.334], [7.572, 3.024, 10.062], [6.567, 9.819, 5.428], [1.146, 6.223, 9.752], [10.052, 0.082, 11.744], [7.968, 6.648, 6.442], [5.052, 7.211, 13.115], [10.433, 0.871, 7.637], [6.603, 4.826, 8.434], [3.549, 7.681, 12.839], [10.237, 1.318, 6.083], [7.417, 10.38, 16.059], [5.785, 4.88, 11.142], [6.081, 0.503, 12.699], [1.267, 6.655, 11.296], [8.426, 7.992, 5.586], [3.267, 3.099, 11.06], [5.867, 0.008, 15.699], [3.906, 7.888, 7.992], [2.778, 6.584, 11.86], [9.047, 0.356, 5.458], [1.273, 0.52, 8.468], [5.052, 3.951, 6.612], [8.095, 9.594, 5.96], [8.754, 8.41, 8.524], [5.158, 1.31, 16.375], [4.265, 9.63, 10.747], [3.298, 2.066, 9.866], [2.573, 0.771, 5.928], [4.541, 2.48, 7.063], [5.128, 10.182, 6.093], [3.688, 0.529, 10.264], [10.108, 4.348, 12.575], [9.061, 10.408, 13.065], [2.911, 7.734, 14.318], [6.809, 4.502, 10.009], [3.378, 9.063, 11.982], [2.71, 2.861, 15.926], [0.288, 3.42, 13.687], [0.427, 5.71, 12.29], [2.347, 10.496, 7.364], [5.744, 9.916, 11.458], [4.578, 6.407, 7.843], [9.021, 3.794, 9.98], [10.02, 3.489, 11.196], [8.317, 5.288, 10.256], [7.69, 0.7, 12.769], [7.896, 7.128, 8.011], [5.435, 1.147, 6.775], [3.135, 2.264, 6.267], [9.962, 4.317, 7.055], [5.396, 1.917, 12.598], [4.354, 2.448, 8.67], [2.32, 7.533, 7.753], [6.473, 6.124, 6.085], [8.878, 5.3, 6.332], [1.109, 0.936, 5.248], [4.232, 8.534, 9.502], [0.96, 6.769, 8.228], [9.624, 3.639, 8.502], [4.681, 8.892, 6.978], [5.628, 5.337, 7.235], [1.823, 1.866, 9.169], [3.78, 10.468, 5.169], [0.59, 8.136, 11.468], [9.938, 1.81, 17.267], [0.883, 9.915, 9.581], [5.78, 5.607, 20.82], [7.035, 2.105, 22.402], [0.003, 2.253, 15.225], [1.013, 2.38, 18.653], [8.503, 5.609, 21.007], [5.781, 2.106, 20.82], [5.743, 0.356, 22.777], [8.05, 5.203, 14.999], [5.741, 7.362, 22.776], [1.851, 0.543, 18.668], [8.758, 3.37, 15.657], [9.804, 3.671, 19.155], [0.488, 3.858, 22.768], [9.619, 7.357, 21.295], [6.377, 7.329, 17.255], [1.244, 3.475, 16.408], [1.779, 4.273, 18.853], [5.582, 8.839, 18.555], [8.347, 7.481, 17.406], [7.037, 9.104, 22.402], [7.535, 9.16, 18.54], [3.255, 2.108, 21.016], [5.783, 9.102, 20.818], [9.618, 3.857, 21.294], [0.489, 0.357, 22.769], [1.669, 6.942, 18.531], [8.505, 9.106, 21.008], [8.676, 7.024, 15.481], [6.496, 3.867, 17.454], [4.367, 7.36, 21.306], [2.085, 9.154, 17.065], [8.184, 7.356, 22.825], [2.93, 3.858, 22.828], [3.755, 5.719, 16.744], [5.742, 3.86, 22.777], [8.982, 5.464, 17.523], [8.182, 3.857, 22.82], [1.78, 9.106, 22.402], [4.455, 3.951, 19.219], [0.488, 7.357, 22.769], [4.897, 9.357, 16.514], [9.897, 0.579, 14.32], [3.402, 5.634, 18.573], [9.826, 9.042, 17.133], [5.384, 2.43, 18.265], [0.531, 5.601, 20.812], [6.216, 5.397, 14.675], [1.781, 5.605, 22.4], [7.036, 5.607, 22.401], [4.381, 7.374, 19.187], [9.71, 7.411, 19.136], [7.395, 1.698, 18.35], [9.618, 0.358, 21.296], [3.253, 9.11, 21.016], [2.929, 0.358, 22.831], [3.254, 5.609, 21.014], [0.528, 2.105, 20.814], [8.184, 0.356, 22.823], [4.369, 0.358, 21.307], [9.894, 0.143, 19.235], [8.372, 3.4, 17.65], [3.225, 0.256, 17.136], [0.782, 9.076, 18.615], [4.369, 3.86, 21.305], [8.687, 4.923, 13.157], [8.577, 0.182, 17.711], [4.637, 0.234, 18.839], [0.53, 9.103, 20.814], [8.501, 2.106, 21.008], [1.782, 2.107, 22.4], [2.927, 7.358, 22.829], [0.206, 5.617, 18.77], [5.614, 10.267, 14.121], [4.473, 3.783, 12.666], [3.494, 3.489, 14.719], [8.866, 8.849, 13.282], [7.325, 7.225, 12.007], [4.845, 6.98, 15.445], [3.295, 2.452, 17.462], [2.092, 1.289, 15.612], [0.503, 8.45, 14.785]]}, "structure_after_r2SCAN": {"cell_angstrom": [10.5, 10.5, 28.0], "elements": "O O Si O O O O O O O Si O O O Si Si O O Si Si O O Si Si O O Si O Si Si O Si Si Si Si Si O Si Si O Si O Si O O O O O Si O O O O O O Si O O O O O O O Si O O Si O O O O O O Hf Hf Hf O O O Hf O O O O O Hf O O O Hf Hf Hf O O O Hf O O O O O Hf O O O O O O O Hf O O O O Hf O Hf O O Hf Hf O O O Hf O O O O O Hf O Hf Hf Hf Hf O Hf O O O Hf O Hf O Y O O Ba Y O O Ba", "tags": "101000101101001011110110100000111000111111111010111100001000001000010111221122212111221111121222212112122121221211111212211122222221111211122221111111111", "positions_angstrom": [[8.898, 8.827, 10.083], [10.096, 2.97, 6.093], [10.389, 9.325, 10.708], [10.276, 7.886, 8.216], [8.275, 9.634, 7.573], [0.673, 5.413, 7.334], [7.558, 2.942, 10.012], [6.567, 9.819, 5.428], [1.113, 6.151, 9.725], [10.055, -0.029, 11.774], [7.968, 6.648, 6.442], [5.038, 7.124, 13.054], [10.433, 0.871, 7.637], [6.603, 4.826, 8.434], [3.541, 7.603, 12.76], [10.237, 1.318, 6.083], [7.282, 9.976, 15.832], [5.758, 4.776, 11.115], [6.068, 0.37, 12.608], [1.259, 6.557, 11.264], [8.426, 7.992, 5.586], [3.255, 3.065, 11.07], [5.73, -0.336, 15.515], [3.906, 7.888, 7.992], [2.788, 6.52, 11.761], [9.047, 0.356, 5.458], [1.273, 0.52, 8.468], [5.052, 3.951, 6.612], [8.095, 9.594, 5.96], [8.754, 8.41, 8.524], [5.037, 0.952, 16.233], [4.245, 9.601, 10.707], [3.296, 2.054, 9.862], [2.573, 0.771, 5.928], [4.541, 2.48, 7.063], [5.128, 10.182, 6.093], [3.671, 0.504, 10.244], [10.125, 4.209, 12.524], [9.016, 10.173, 13.024], [2.863, 7.563, 14.219], [6.783, 4.409, 9.984], [3.383, 9.013, 11.95], [2.598, 2.529, 15.802], [0.269, 3.209, 13.595], [0.452, 5.596, 12.295], [2.347, 10.496, 7.364], [5.758, 9.833, 11.335], [4.578, 6.407, 7.843], [9.0, 3.727, 9.958], [10.041, 3.397, 11.125], [8.288, 5.199, 10.261], [7.673, 0.516, 12.768], [7.896, 7.128, 8.011], [5.435, 1.147, 6.775], [3.135, 2.264, 6.267], [9.962, 4.317, 7.055], [5.45, 1.81, 12.514], [4.354, 2.448, 8.67], [2.32, 7.533, 7.753], [6.473, 6.124, 6.085], [8.878, 5.3, 6.332], [1.109, 0.936, 5.248], [4.215, 8.502, 9.489], [0.96, 6.769, 8.228], [9.624, 3.639, 8.502], [4.681, 8.892, 6.978], [5.628, 5.337, 7.235], [1.821, 1.862, 9.166], [3.78, 10.468, 5.169], [0.601, 8.048, 11.437], [9.821, 1.439, 17.068], [0.886, 9.903, 9.582], [5.63, 5.205, 20.589], [6.884, 1.703, 22.17], [-0.09, 1.96, 15.056], [0.904, 2.006, 18.446], [8.353, 5.207, 20.775], [5.63, 1.703, 20.588], [5.592, -0.046, 22.545], [7.825, 4.818, 14.844], [5.591, 6.96, 22.544], [1.699, 0.148, 18.459], [8.613, 2.981, 15.426], [9.664, 3.293, 18.927], [0.338, 3.455, 22.536], [9.469, 6.955, 21.063], [6.204, 6.914, 17.101], [1.122, 3.132, 16.302], [1.648, 3.902, 18.692], [5.44, 8.467, 18.368], [8.178, 7.094, 17.2], [6.886, 8.702, 22.17], [7.386, 8.794, 18.301], [3.105, 1.706, 20.784], [5.633, 8.7, 20.586], [9.467, 3.455, 21.062], [0.338, -0.046, 22.537], [1.5, 6.563, 18.31], [8.354, 8.704, 20.776], [8.371, 6.68, 15.261], [6.38, 3.481, 17.238], [4.217, 6.958, 21.074], [1.94, 8.777, 16.851], [8.034, 6.953, 22.593], [2.779, 3.455, 22.596], [3.568, 5.368, 16.541], [5.591, 3.457, 22.545], [8.85, 5.064, 17.224], [8.032, 3.455, 22.588], [1.629, 8.704, 22.17], [4.338, 3.578, 18.994], [0.337, 6.955, 22.537], [4.777, 8.997, 16.305], [9.828, 0.214, 14.342], [3.26, 5.252, 18.374], [9.683, 8.614, 16.91], [5.277, 2.039, 18.08], [0.38, 5.199, 20.58], [5.99, 4.951, 14.391], [1.631, 5.203, 22.169], [6.886, 5.205, 22.17], [4.215, 6.998, 18.967], [9.532, 6.982, 18.917], [7.273, 1.291, 18.115], [9.468, -0.044, 21.064], [3.102, 8.708, 20.784], [2.778, -0.044, 22.599], [3.103, 5.207, 20.783], [0.377, 1.703, 20.582], [8.034, -0.046, 22.592], [4.218, -0.044, 21.075], [9.739, -0.275, 19.001], [8.251, 2.991, 17.423], [3.074, -0.119, 16.933], [0.637, 8.678, 18.392], [4.219, 3.458, 21.073], [8.679, 4.725, 13.086], [8.469, -0.21, 17.449], [4.478, -0.161, 18.654], [0.379, 8.7, 20.582], [8.35, 1.704, 20.776], [1.631, 1.705, 22.168], [2.777, 6.955, 22.597], [0.061, 5.221, 18.527], [5.472, 10.074, 13.933], [4.514, 3.653, 12.694], [3.396, 3.198, 14.635], [8.812, 8.609, 13.128], [7.244, 7.11, 11.868], [4.725, 6.637, 15.3], [3.152, 2.065, 17.33], [1.988, 0.976, 15.435], [0.372, 7.986, 14.601]]}, "run_times": ["melt and quench of 2 cells with the learned potential PET-MAD, 64 runs (153 atoms): 1,870 to 5,090 s each on 4 vCPUs (AMD EPYC, Intel Xeon).", "r²SCAN relaxation, 128 runs (153 atoms): 103 to 1,250 s each on 16 vCPUs (AMD EPYC, Intel Xeon).", "HSE06 single point, 4 runs (153 atoms): 381 to 768 s each on 16 vCPUs (AMD EPYC, Intel Xeon)."]}